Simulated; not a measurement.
{"formula": "YTiCo4", "space_group": "F-43m", "property": "magnetic ground state among collinear orders", "method": {"name": "r²SCAN", "program": "dft", "known_error": "On metals of V to Ni other than oxides and halides in our tests, it told rightly whether a magnet has a net moment or is an antiferromagnet in 82 of 96, made strong magnets' net moments 14% too large on average, and gave moments to 13 of 22 that have no magnetic order. Its competing phases and elements may have used any of our builds. Put on one zero, their energies agreed within 0.13 meV per atom in nine of ten, but about one magnetic run in fifty ended in another state."}, "notes": ["The moments are spins alone, and a site's is that within a sphere whose radius is about 0.4 of its atom's shortest bond.", "Moments that are too large can reverse the polarisation's sign, as they do in iron.", "r²SCAN puts the magnetic metals Cr, Fe and Co too low in energy beside many of their compounds, so one that has been made can seem unstable, most of all where that element is among its competing phases.", "In our tests r²SCAN made most magnetic metals' net moments too large, a few by over half. A weak moment can be several times too large, and even a large one may not be real."], "caution": "Some of these results are doubtful; see the notes after them.", "values": {"magnetic_order": "ferrimagnetic", "kind_of_order_is_decided_in_this_method": true, "net_moment_μB_per_formula_unit": 3.6, "magnetisation_T": 0.5, "site_moments_μB": {"Y": -0.27, "Ti": -1.11, "Co": 1.52}, "spin_polarisation_at_fermi_level_percent": -22, "list_of_orders": [{"order": "the ground state's order (spins opposed in none of the Co–Co pairs at 2.46 Å, all of the Co–Ti pairs at 2.88 Å and none of the Co–Co pairs at 4.26 Å)", "energy_meV_per_magnetic_atom": 0}, {"order": "spins opposed in 1/4 of the Co–Co pairs at 2.46 Å, 3/4 of the Co–Ti pairs at 2.88 Å and half of the Co–Co pairs at 4.26 Å (0.5 μB on Ti)", "energy_meV_per_magnetic_atom": 77}, {"order": "spins opposed in 1/3 of the Co–Co pairs at 2.46 Å and 2/3 at 4.26 Å (0.1 μB on Ti)", "energy_meV_per_magnetic_atom": 80}]}, "structure": {"cell": {"a": 6.949}, "sites": [["Y", "4a", 0, 0, 0], ["Ti", "4c", 0.25, 0.25, 0.25], ["Co", "16e", 0.6248, 0.6248, 0.6248]], "relaxed_in": "r²SCAN", "starting_structure": "a calculated one from the Alexandria database"}, "ground_state": {"method": "r²SCAN", "program": "dft", "energy_above_hull_meV_per_atom": 132}, "notes_on_the_results": {"notes": ["By their coarse meshes of k-points, the list's energies can be several meV off.", "The polarisation is averaged over about 0.1 eV, and is negative since it favours the minority spin.", "Spins are parallel out to 2.46 Å, and opposed in all of the Co–Ti pairs at 2.88 Å.", "This is the lowest state found from 12 collinear starts. The list's distances and energies, per Ti or Co atom, are from rougher runs with fewer k-points, on the structure relaxed from parallel spins. Some spins of a parallel start turned over by themselves, so there is no relaxed parallel state to compare with. The list leaves out further states, from +111 up."]}}